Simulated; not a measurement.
{"formula": "Ba3Dy2P4S16", "space_group": "Pbcn", "property": "relaxed structure and ground state", "method": {"name": "rev-vdW-DF2", "program": "VASP 6.6.1", "in_general": "The crystal is relaxed with density functional theory in VASP, a plane-wave PAW code, using rev-vdW-DF2, a nonlocal van der Waals functional, with spin. DFT starts from a learned potential's guess (PET-MAD or PET-OMat) where that lies near the starting structure, and from the starting structure too where the guess goes far. A few collinear magnetic orders are tried wherever a moment survives, and the relaxation keeps the starting symmetry unless such an order lowers it. All this is at 0 K, for perfectly ordered crystals, without zero-point energy, spin–orbit coupling or a Hubbard U. VASP gives the energies, forces and stresses, and our own optimiser moves the atoms and the cell, with the stress corrected for the finite cutoff.", "caveats": ["Holding 4f in the core can leave false steps in formation energy against La and Lu, which keep it in the valence. We haven't measured them in rev-vdW-DF2. A frozen 4f shell overstates the lanthanides' contraction. In our r²SCAN tests against measured cells, insulators' volumes were typically 2% too large with Pr or Nd and 1 to 2% too small with Dy to Tm, against 0.5% too large with Y, La or Lu.", "Our PAW files hold the 4f electrons of Dy in the core, as those of a trivalent ion, so its 4f moments and levels are left out unless a method treats that shell by name."]}, "notes": ["Dy is calculated as trivalent, with its 4f electrons held in the core, so their moment and levels are left out.", "Holding 4f in the core can leave false steps in formation energy against La and Lu, which keep it in the valence. We haven't measured them in rev-vdW-DF2. A frozen 4f shell overstates the lanthanides' contraction. In our r²SCAN tests against measured cells, insulators' volumes were typically 2% too large with Pr or Nd and 1 to 2% too small with Dy to Tm, against 0.5% too large with Y, La or Lu."], "values": {"volume_Å3_per_atom": 24.53, "density_g_per_cm3": 3.72, "formation_energy_eV_per_atom": -1.252, "band_gap_eV": 2.23, "least_direct_gap_eV": 2.25, "magnetic_order_without_4f_moments": "none"}, "structure": {"cell": {"a": 19.043, "b": 10.232, "c": 12.59}, "sites": [["Ba", "4c", 0, 0.1186, 0.25], ["Ba", "8d", 0.2278, 0.2142, 0.613], ["Dy", "8d", 0.0738, 0.3711, 0.8877], ["P", "8d", 0.1032, 0.495, 0.1399], ["P", "8d", 0.1309, 0.0582, 0.9531], ["S", "8d", 0.0151, 0.3865, 0.0992], ["S", "8d", 0.0305, 0.1178, 0.9153], ["S", "8d", 0.0689, 0.317, 0.6693], ["S", "8d", 0.1465, 0.0666, 0.1168], ["S", "8d", 0.1499, 0.1234, 0.3953], ["S", "8d", 0.1534, 0.4332, 0.2718], ["S", "8d", 0.1699, 0.4953, 0.5133], ["S", "8d", 0.1932, 0.2061, 0.8875]], "relaxed_in": "rev-vdW-DF2", "starting_structure": "a measured one from the Crystallography Open Database", "before_relaxation": {"space_group": "Pbcn", "cell": {"a": 19.112, "b": 10.265, "c": 12.602}, "sites": [["Ba", "4c", 0, 0.1194, 0.25], ["Ba", "8d", 0.2277, 0.2107, 0.6114], ["Dy", "8d", 0.0734, 0.3718, 0.887], ["P", "8d", 0.1025, 0.495, 0.1398], ["P", "8d", 0.1312, 0.0615, 0.9513], ["S", "8d", 0.0157, 0.3867, 0.0996], ["S", "8d", 0.0315, 0.1185, 0.9146], ["S", "8d", 0.0692, 0.3189, 0.6683], ["S", "8d", 0.1469, 0.0691, 0.1131], ["S", "8d", 0.1502, 0.1175, 0.3944], ["S", "8d", 0.1525, 0.433, 0.2695], ["S", "8d", 0.1681, 0.4938, 0.514], ["S", "8d", 0.1925, 0.207, 0.8854]]}}, "measured": ["The calculation began from the structure of COD 4000670 (Klawitter et al., Chemistry of Materials, 2005, doi:10.1021/cm051860n)."], "notes_on_the_results": {"notes": ["Relaxed Ba₃Dy₂P₄S₁₆: space group Pbcn, 100 atoms in the primitive cell, 24.53 Å³ per atom, 3.72 g/cm³", "Neighbours: Ba1 has 8 S at 3.24 to 3.39 Å [distorted BaS₈ cube]. Ba2 has 9 S at 3.22 to 3.52 Å. Dy has 8 S at 2.74 to 3.01 Å. P1 and P2 have 4 S at 2.02 to 2.09 Å. S1 and S3 have 1 P at 2.06 to 2.08 Å, 2 Dy at 2.81 to 3.01 Å and 1 Ba at 3.28 to 3.35 Å. S2 and S6 have 1 P at 2.02 to 2.06 Å, 1 Dy at 2.74 to 2.90 Å and 1 Ba at 3.24 to 3.38 Å. S4 has 1 P at 2.08 Å and 3 Ba (1 at 3.26, 1 at 3.28 and 1 at 3.30 Å). S5 has 1 P at 2.03 Å and 2 Ba at 3.25 and 3.39 Å. S7 and S8 have 1 P at 2.04 to 2.09 Å, 1 Dy at 2.78 to 2.83 Å and 2 Ba at 3.22 to 3.52 Å. The shortest Ba–P distance is 3.82 Å.", "Formation energy: −1.252 eV per atom, from bcc Ba (space group Im-3m), hcp Dy (space group P6_3/mmc), black P (space group Cmce; measured enthalpies usually start from red P or else from white P, which lies higher) and orthorhombic S₈ (space group Fddd).", "Magnetism: no moments survive from a start with parallel spins. Dy's 4f moment is left out, since its 4f electrons are held in the core.", "Band gap (rev-vdW-DF2): 2.23 eV, indirect, from Γ to a point near k = (0.05, 0.19, 0.2). At their nearest, the two edges' k-points lie 0.15 Å⁻¹ apart. The least direct gap is 2.25 eV, at a point near k = (0, 0, 0.17). Here k is in the reciprocal axes of the conventional cell."]}, "run_times": {"this_calculation": ["The learned potential PET-OMat, first guess at the structure, which DFT may not use (100 atoms): 16 s on 4 vCPUs (AMD EPYC).", "VASP, rev-vdW-DF2 single point, 2 runs (100 atoms): 27 min (4 k-points, spin-polarised, light settings) and 35 min (12 k-points) on 32 vCPUs.", "The learned potential PET-OMat, finite-difference Hessian to precondition DFT's relaxation (100 atoms): 23 s on 4 vCPUs (AMD EPYC).", "VASP, rev-vdW-DF2 relaxation (100 atoms, 4 k-points, 4 steps): 80 min on 32 vCPUs (Intel Xeon).", "VASP, rev-vdW-DF2 single point with band energies (100 atoms, 4 k-points, bands at 65 k-points): 2.7 h on 32 vCPUs (AMD EPYC).", "Together these used 164 vCPU-hours."]}}